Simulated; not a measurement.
{"formula": "InSbO4", "space_group": "P2_1/c", "property": "Mössbauer parameters", "of": {"nucleus": "121Sb"}, "method": {"name": "r²SCAN", "program": "dft", "known_error": "In our tests its isomer shifts missed 16 measured ones by 0.5 mm/s on average, and its quadrupole couplings missed 83 measured ones of various elements, three of them Sb's, by 10% in the median."}, "notes": ["The parameters are for atoms at rest. Velocities are for the γ ray of 37.13 keV. The coupling is eQVzz, for the ground level's tabulated quadrupole moment Q of −543 mb (Stone, IAEA, INDC(NDS)-0833, 2021).", "The isomer shift is against InSb, from the density at the nucleus by a straight line that is fitted to the measured shifts of 16 sites. In our tests that line put InSb itself at +0.47 mm/s, and not at zero. How well it ranks similar crystals hasn't been tested.", "Spin–orbit coupling is left out, which can move the gradients at and beside In and Sb. In our tests it moved some heavy elements' by next to nothing, and Bi's in Bi₂Se₃ by over half.", "The remaining notes are on the crystal's structure and ground state.", "The crystal lies 12 meV per atom above another structure of this formula, one from Alexandria in space group P2_1/c too but with its atoms arranged differently.", "The gap of an oxide of Zn, Cd, In or tetravalent Sn in r²SCAN is often half the real one."], "structure": {"cell": {"a": 7.516, "b": 5.245, "c": 7.434, "beta": 100.9}, "sites": [["In", "4e", 0.1587, 0.2427, 0.3575], ["Sb", "4e", 0.3311, 0.7478, 0.1854], ["O", "4e", 0.1001, 0.5698, 0.1861], ["O", "4e", 0.193, 0.0547, 0.1032], ["O", "4e", 0.3221, 0.6039, 0.9364], ["O", "4e", 0.4335, 0.0776, 0.8061]], "relaxed_in": "r²SCAN", "starting_structure": "a calculated one from the Materials Project"}, "values": {"sites": {"Sb": {"isomer_shift_mm_per_s": 8.29, "quadrupole_coupling_mm_per_s": -2.9, "Vzz_1e21_V_per_m2": 6.62, "asymmetry": 0.35, "Vzz_axis": "towards a neighbouring O"}}}, "ground_state": {"method": "r²SCAN", "program": "dft", "energy_above_hull_meV_per_atom": 12, "magnetic_order": "none"}, "notes_on_the_results": {"notes": ["By Löwdin's projections, Sb's valence shell holds 0.97 s and 1.74 p electrons, of which the p orbital along the axis of Vzz holds 0.58 electrons, and the two across it 0.58 each on average. These counts move charge from anions to cations, so they compare only between sites with like neighbours, and to about 0.03 electron. In our tests an imbalance of under 0.2 electron followed the gradient poorly. In a few test crystals an s electron was worth about −19 mm/s of shift, and a p electron +1."]}, "run_times": {"this_property": ["r²SCAN single point with electric field gradients (24 atoms, 128 k-points): 9 s on 16 vCPUs (AMD EPYC).", "r²SCAN single point (24 atoms, 128 k-points): 15 s on 16 vCPUs (AMD EPYC).", "Together these used 6.4 vCPU-minutes."]}}